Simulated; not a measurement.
{"formula": "NbV4Ir5", "space_group": "P4/mmm", "property": "magnetic ground state among collinear orders", "method": {"name": "r²SCAN", "program": "dft", "known_error": "On metals of V to Ni other than oxides and halides in our tests, it told rightly whether a magnet has a net moment or is an antiferromagnet in 82 of 96, made strong magnets' net moments 14% too large on average, and gave moments to 13 of 22 that have no magnetic order. Its competing phases and elements may have used any of our builds. Put on one zero, their energies agreed within 0.13 meV per atom in nine of ten, but about one magnetic run in fifty ended in another state."}, "notes": ["The moments are spins alone, and a site's is that within a sphere whose radius is about 0.4 of its atom's shortest bond.", "A label such as V1 counts that element's sites, in the structure's order.", "The values with spin–orbit coupling rest on a further run, with no atom moved and the spins started along c. All the others leave it out.", "Plain r²SCAN's moments in the antiferromagnetic metals that we tested were about right where the measured ones are large, but 1 to 2 μB too high where those are about 2 μB or less. Plain r²SCAN also gives moments, small or large, to many metals that have no magnetic order."], "caution": "Some of these results are doubtful; see the notes after them.", "structure": {"cell": {"a": 2.782, "c": 18.286}, "sites": [["Nb", "1a", 0, 0, 0], ["V", "2g", 0, 0, 0.2053], ["V", "2g", 0, 0, 0.4018], ["Ir", "1d", 0.5, 0.5, 0.5], ["Ir", "2h", 0.5, 0.5, 0.112], ["Ir", "2h", 0.5, 0.5, 0.3038]], "relaxed_in": "r²SCAN", "starting_structure": "a calculated one from the Alexandria database"}, "values": {"magnetic_order": "antiferromagnetic", "kind_of_order_is_decided_in_this_method": true, "net_moment_μB_per_formula_unit": 0.0, "site_moments_μB": {"V1": [0.78, -0.78], "V2": [0.63, -0.63]}, "with_spin_orbit": {"sizes_of_spin_moments_μB": {"V": 0.74}}, "without_it_on_the_same_k_points": {"sizes_of_spin_moments_μB": {"V": 0.74}}, "list_of_orders": [{"order": "the ground state's order (spins opposed in 1/4 of the V1–V1 pairs at 2.78 Å, none of the V2–V2 pairs at 3.59 Å, none of the V1–V2 pairs at 3.60 Å and none of the V1–V1 pairs at 7.51 Å)", "energy_meV_per_magnetic_atom": -3.5}, {"order": "spins opposed in none of the V1–V1 pairs at 2.78 Å, all of the V2–V2 pairs at 3.59 Å, none of the V1–V2 pairs at 3.60 Å and none of the V1–V1 pairs at 7.51 Å", "energy_meV_per_magnetic_atom": -1.4}, {"order": "parallel spins", "energy_meV_per_magnetic_atom": 0}]}, "ground_state": {"method": "r²SCAN", "program": "dft", "energy_above_hull_meV_per_atom": 50}, "notes_on_the_results": {"notes": ["By their coarse meshes of k-points, the list's energies can be several meV off.", "Spins are opposed in 1/4 of the V1–V1 pairs at 2.78 Å and in 1/4 of the V2–V2 pairs at 2.78 Å. The spins form (100) layers 2.8 Å apart, two up and two down.", "This is the lowest state found from 28 collinear starts. The list's distances and energies, per V, are from rougher runs with fewer k-points, on the structure relaxed from parallel spins. With the two compared states relaxed and with the full k-points, this state lies 7.3 meV per V below parallel spins. The list leaves out further states, from +0.5 up.", "In its magnetic order, a distortion shifts atoms by up to 0.03 Å, which is averaged out in the structure that is given."]}}